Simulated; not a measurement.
{"formula": "Ni2MnRhO6", "space_group": "R3", "property": "Bader charges", "method": {"name": "r²SCAN+U (U = 2.4 eV on Ni and 1.7 eV on Mn), with Bader's analysis of the density", "program": "our DFT code", "known_error": "In our tests on over 100 crystals, our DFT code's and VASP's mean charges of an element differed by 0.01 e in the median, and by about 0.3 e at most, in perchlorates, where our DFT code's match a calculation with all the electrons."}, "notes": ["A Bader charge is not an oxidation state: in a salt it's usually smaller, and in an alloy it also counts how the atoms share the space.", "Our own script averages the atoms' charges, and gives any maximum of the density on a bond between two like atoms of a non-metal or metalloid to those atoms.", "Electrons between the atoms, as in an electride, count as an atom's unless the density has a maximum there.", "The remaining notes are on the crystal's structure and ground state.", "r²SCAN+U can choose the wrong magnetic order, or give one to a crystal that really has none."], "caution": "The crystal's structure or ground state is in some doubt; see the notes after the results.", "structure": {"cell": {"a": 5.004, "c": 13.506}, "sites": [["Ni", "3a", 0, 0, 0], ["Ni", "3a", 0, 0, 0.4989], ["Mn", "3a", 0, 0, 0.1995], ["Rh", "3a", 0, 0, 0.6983], ["O", "9b", 0.032, 0.6834, 0.2674], ["O", "9b", 0.0379, 0.3614, 0.77]], "relaxed_in": "r²SCAN+U (U = 2.4 eV on Ni and 1.7 eV on Mn)", "starting_structure": "a calculated one from the Alexandria database"}, "values": {"mean_charges_e": {"Ni": 1.37, "Mn": 1.96, "Rh": 1.59, "O": -1.05}, "mean_basin_volumes_Å3": {"Ni": 8.3, "Mn": 7.1, "Rh": 10.9, "O": 10.5}}, "ground_state": {"method": "r²SCAN+U", "program": "our DFT code", "energy_above_hull_meV_per_atom": 87, "magnetic_order": "ferrimagnetic"}, "notes_on_the_results": {"notes": ["The remaining notes are on the crystal's structure and ground state.", "The crystal comes out as a metal with its U, which suits insulators: a U favours moments, and an order of charges or orbitals that would open a gap can be missed.", "The ground state leaves out spin–orbit coupling, which is strong on Rh, and can change or remove the moments, and with them the order and any gap."]}, "run_times": {"this_property": ["Our DFT code, r²SCAN+U single point with Bader charges (10 atoms, 10×10×10 k-mesh, spin-polarised): 55 s on 16 vCPUs (AMD EPYC)."]}}